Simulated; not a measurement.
{"step": "H in the O vacancy + H on a nearby anion → the vacancy + H₂, in a cell of charge +2", "site": "a vacancy of O", "place": "0.4 Å into the amorphous Al₂O₃ from interface 2, amorphous InGa₃Zn₂O₈ over amorphous Al₂O₃", "stack": "amorphous Al₂O₃ on amorphous InGa₃Zn₂O₈", "series": ["the reactions of one O vacancy (at O214, a vacancy of O) in a stack of amorphous Al₂O₃ on amorphous InGa₃Zn₂O₈, by the reagent", "the step H in the O vacancy + H on a nearby anion → the vacancy + H₂, in a cell of charge +2, at the O vacancy of amorphous Al₂O₃ in a stack of amorphous Al₂O₃ on amorphous InGa₃Zn₂O₈, by its depth at interface 2, amorphous InGa₃Zn₂O₈ over amorphous Al₂O₃", "H in the O vacancy + H on a nearby anion → the vacancy + H₂, in a cell of charge +2, at the vacancy that O214 leaves in a stack of amorphous Al₂O₃ on amorphous InGa₃Zn₂O₈, and in stacks made from the same glass, by the channel's share of In among In and Ga"], "model": "The clean cell has 270 atoms and is 11.0 × 11.0 Å in the plane. It repeats 14 Å of amorphous InGa₃Zn₂O₈ and 11 Å of amorphous Al₂O₃, with no vacuum. The periodic stack has 14 Å of amorphous InGa₃Zn₂O₈ and 11 Å of amorphous Al₂O₃, with two abrupt interfaces and no hydrogen. Both glasses were melted and quenched together, with walls to keep their cations from mixing, on the learned potential NEP89, and then annealed on the learned potential PET-MAD, while a restraint kept the layers from polarising along the normal. This one was chosen from 8 that r²SCAN relaxed, by their energies, gaps, built-in fields and odd coordinations. It was quenched as InGaZnO₄, and Ga then replaced half of the In, evenly in depth and on the sites with fewer neighbours. r²SCAN aged it by keeping whichever of 1022 local disturbances lowered it, and relaxed its atoms and its period at a fixed area. The glass rearranged on that replacement, with atoms moving by up to 2.2 Å, so a site may have other neighbours than in the InGaZnO₄ stack. It is one model of many possible local structures.", "method": "Plane-wave PAW DFT in our DFT code, with waves that fade out about a cutoff of 510 eV and end at 561, the one k-point (¼, ¼, ¼) and 0.01 eV of Gaussian smearing. A model of springs sketched routes for this step, with its possible partners and the sides from which they meet. A learned potential followed those, and proposed 4 routes. The meta-GGA r²SCAN took a single point at each one's top, and relaxed the ends of each, with all atoms free in a fixed lattice. It ran a climbing-image nudged elastic band of five inner images on 1 of them. The screened hybrid HSE06 then relaxed that route's ends and band again. The values in the double range-separated hybrid HISS are single points on HSE06's structures. A charge's periodic images are removed by this study's own solution of Komsa and Pasquarello's model for layered dielectrics. A band edge is the bulk's in the same functional, lined up by the potential in its layer. Every functional's start, top and end were solved with a search for lower electronic states. This is one step at one site of one model, and another mechanism can be lower. The energies have no vibrations, tunnelling or temperature.", "known_errors": "Against 10 measured activation energies of H₂'s reaction with dangling bonds and of the H's loss, with zero-point terms, HSE06 was 0.35 eV off on average (16% of their size). That missed our marks, but beat predicting no change between like cases. The others' mean misses were: HISS 0.36 eV (17%), r²SCAN 0.39 eV (18%). At the Si and Ge of a channel, its barriers counted from H₂ in the gas were on average 0.33 eV too low (21%), and its energies to free an H atom 0.48 eV too high (18%). Some of the measured barriers count from H₂ dissolved in the oxide, which could move that first error by 0.1 eV (6%) either way. Those are all in Si, SiGe, SiC or SiO₂, and no other material's, passivant's or step's energy was checked. In 162 cases drawn at random, a wider search from another seed found a top over 0.1 eV lower in r²SCAN for 11, by up to 1.05 eV (65% of its barrier). In 124 cases, VASP's r²SCAN barrier on the same structures differed by 0.01 eV on average (0.9%).", "notes": ["In HSE06 and r²SCAN the end's H₂ is stretched, so it is bound to the site and not free.", "In HSE06 and r²SCAN the program warned that an end may lie above its minimum, which would make the barrier from it too low.", "In HSE06 the end lies under 0.03 eV below the top, and so is hardly a minimum.", "In HSE06 the path from the end has to climb at least 1.28 eV out of a well past the top, which is more than its barrier. So no rate is given that way.", "In HSE06 the path passes a well of at least 1.28 eV, so it is more than one step, and only one of its tops was climbed.", "In HSE06 the path dips at least 0.98 eV under its start on that side of the top, so the barrier from that dip is higher.", "In r²SCAN the program warned that the band's barrier is doubtful.", "In r²SCAN no point of the path is higher than its end, which stands for the top.", "In r²SCAN the path from the end has to climb at least 1.19 eV out of a well past the top, which is more than its barrier. So no rate is given that way.", "In r²SCAN the path passes a well of at least 1.19 eV, so it is more than one step, and only one of its tops was climbed.", "In r²SCAN the path dips at least 0.89 eV under its start on that side of the top, so the barrier from that dip is higher.", "In r²SCAN another route's start, with the reactants placed otherwise, lies 0.95 eV under this one's, so the barrier from there is that much higher."], "conventions": "The reaction energy is the end's less the start's. Each is this route's own local minimum, with the reactants or the products side by side, and their lowest form can lie well under it. Atoms keep their numbers in the clean stack, but for added ones and the site's own H, which follow those, and z runs across the layers. Each near atom is given in one periodic image, so a bond may cross the cell's edge. An IAO charge is an atom's charge in our DFT code's intrinsic atomic orbitals. This thin cell's gap is wider than the bulk's, so it can hold a carrier on atoms that it would leave in a thick layer.", "bonds_in_HSE06": {"broken": ["Ga28–H271", "Ga34–O231", "Zn46–O136", "Zn48–O121", "Zn49–O88", "O76–H272"], "formed": ["Zn48–O76", "Zn49–O80", "O120–Al148", "H271–H272"]}, "barrier_eV": {"HSE06": 0.58, "HISS": 0.56, "r²SCAN": 0.53}, "reverse_barrier_eV": {"HSE06": 0.0, "HISS": 0.01, "r²SCAN": 0.0}, "reaction_energy_eV": {"HSE06": 0.58, "HISS": 0.55, "r²SCAN": 0.53}, "agreement_of_the_functionals": {"spread_of_the_barrier": "0.05 eV, or 9% of HSE06's barrier", "all_give_the_reaction_energy_one_sign": true}, "paths": {"HSE06": {"distance_along_it_angstrom": [0.0, 1.35, 2.55, 3.96, 5.22, 6.49, 6.68], "uncorrected_energy_eV": [0.0, 0.29, -0.36, -0.98, -0.72, 0.52, 0.52], "lengths_angstrom": {"In26–H271": [2.71, 2.87, 2.82, 2.67, 2.69, 2.68, 2.7], "Ga28–H271": [1.8, 1.81, 1.86, 1.86, 1.94, 2.34, 2.39], "Ga34–O231": [2.23, 2.24, 2.28, 2.64, 2.62, 2.62, 2.62], "Zn46–O136": [2.25, 2.26, 2.32, 2.35, 2.63, 2.67, 2.68], "Zn48–O76": [2.76, 2.86, 2.72, 2.16, 2.12, 2.14, 2.15], "Zn48–O121": [2.05, 2.06, 2.16, 2.51, 2.55, 2.55, 2.55], "Zn49–O80": [2.64, 2.54, 2.46, 2.62, 2.17, 2.15, 2.15], "Zn49–O88": [2.09, 2.14, 2.19, 2.1, 2.44, 2.47, 2.47], "O76–H272": [1.02, 1.0, 1.95, 2.76, 2.59, 2.58, 2.63], "O120–Al148": [3.05, 2.98, 2.92, 2.94, 2.19, 2.09, 2.08], "Al148–H271": [2.57, 2.6, 2.62, 2.62, 2.89, 2.84, 2.75], "Al177–H271": [1.7, 1.67, 1.67, 1.69, 1.69, 1.9, 1.94], "H271–H272": [3.04, 2.33, 2.11, 2.19, 1.82, 0.8, 0.78]}}, "r²SCAN": {"distance_along_it_angstrom": [0.0, 1.06, 2.17, 3.22, 4.1, 5.34, 6.36], "uncorrected_energy_eV": [0.0, 0.3, -0.03, -0.75, -0.89, -0.37, 0.48], "lengths_angstrom": {"In26–H271": [2.72, 2.84, 2.87, 2.75, 2.68, 2.72, 2.7], "Ga28–H271": [1.78, 1.79, 1.83, 1.85, 1.86, 2.14, 2.42], "Ga34–O231": [2.24, 2.23, 2.26, 2.36, 2.62, 2.62, 2.62], "Zn46–O136": [2.29, 2.31, 2.37, 2.4, 2.56, 2.67, 2.7], "Zn48–O76": [2.77, 2.92, 2.81, 2.47, 2.16, 2.1, 2.16], "Zn48–O121": [2.04, 2.04, 2.12, 2.29, 2.48, 2.55, 2.52], "Zn49–O80": [2.57, 2.42, 2.27, 2.27, 2.35, 2.15, 2.15], "Zn49–O88": [2.1, 2.2, 2.31, 2.31, 2.23, 2.43, 2.43], "O76–H272": [1.03, 0.98, 1.66, 2.44, 2.74, 2.49, 2.64], "O120–Al148": [3.03, 2.98, 2.89, 2.89, 2.67, 2.13, 2.08], "Al148–H271": [2.58, 2.6, 2.61, 2.64, 2.71, 2.92, 2.74], "Al177–H271": [1.7, 1.68, 1.66, 1.68, 1.69, 1.68, 1.95], "H271–H272": [3.03, 2.5, 2.24, 2.15, 2.14, 1.46, 0.78]}}}, "hydrogen's_vibrations_in_r²SCAN": {"moving_atoms_with_all_others_held": ["H271", "H272"], "harmonic_modes_per_cm": {"start": [844, 1003, 1085, 1267, 1698, 2441], "top": [357, 493, 774, 813, 1211, 3752], "end": [357, 493, 774, 813, 1211, 3752]}, "zero_point_energy_to_add_eV": {"barrier": {"H": -0.058, "D": -0.041}, "reverse_barrier": {"H": 0.0, "D": 0.0}, "reaction_energy": {"H": -0.058, "D": -0.041}}}, "electrons_in_HSE06": {"gap of amorphous InGa₃Zn₂O₈, eV": 2.86, "start": {"iao_charges": {"H271": -0.25, "H272": 0.35, "Al177": 1.28, "Al148": 1.32, "Ga28": 1.04, "In26": 1.23, "O76": -0.72}}, "top": {"iao_charges": {"H271": -0.06, "H272": 0.16, "Al177": 1.37, "Al148": 1.26, "Ga28": 1.06, "In26": 1.23, "O76": -0.86}}, "end": {"iao_charges": {"H271": -0.02, "H272": 0.13, "Al177": 1.38, "Al148": 1.26, "Ga28": 1.06, "In26": 1.23, "O76": -0.86}}}, "ends_in_HSE06": {"start": [{"atom": "H271", "bonds_angstrom": {"Al177": 1.697, "Ga28": 1.797}, "bond_angles_degrees": [130.3]}, {"atom": "H272", "bonds_angstrom": {"O76": 1.015}}, {"atom": "Al177", "bonds_angstrom": {"O222": 1.694, "H271": 1.697, "O267": 1.763, "O194": 1.766}, "bond_angles_degrees": [99.0, 103.7, 104.1, 105.3, 112.8, 128.1]}, {"atom": "Al148", "bonds_angstrom": {"O197": 1.768, "O209": 1.783, "O80": 1.809, "O94": 1.892}, "bond_angles_degrees": [85.5, 90.5, 97.6, 103.4, 141.5, 152.6]}, {"atom": "Ga28", "bonds_angstrom": {"H271": 1.797, "O114": 1.855, "O94": 1.927, "O77": 1.938, "O76": 1.981}}, {"atom": "In26", "bonds_angstrom": {"O80": 2.093, "O198": 2.13, "O69": 2.133, "O93": 2.145, "O87": 2.388, "O76": 2.46}}, {"atom": "O76", "bonds_angstrom": {"H272": 1.015, "Ga20": 1.931, "Ga28": 1.981, "In26": 2.46}, "bond_angles_degrees": [95.5, 96.4, 105.2, 107.4, 123.6, 132.0]}], "end": [{"atom": "H271", "bonds_angstrom": {"H272": 0.783}}, {"atom": "H272", "bonds_angstrom": {"H271": 0.783}}, {"atom": "Al177", "bonds_angstrom": {"O222": 1.661, "O267": 1.717, "O194": 1.739}, "bond_angles_degrees": [106.7, 111.0, 139.3]}, {"atom": "Al148", "bonds_angstrom": {"O197": 1.791, "O209": 1.791, "O80": 1.925, "O94": 1.982, "O120": 2.08}}, {"atom": "Ga28", "bonds_angstrom": {"O114": 1.822, "O76": 1.849, "O77": 1.864, "O94": 1.896}, "bond_angles_degrees": [89.0, 105.1, 108.3, 110.2, 117.3, 124.8]}, {"atom": "In26", "bonds_angstrom": {"O80": 2.127, "O198": 2.131, "O69": 2.162, "O93": 2.189, "O76": 2.333, "O87": 2.355}}, {"atom": "O76", "bonds_angstrom": {"Ga28": 1.849, "Ga20": 1.873, "Zn48": 2.149, "In26": 2.333}, "bond_angles_degrees": [91.1, 100.4, 100.9, 115.1, 117.7, 125.2]}]}, "near_atoms_in_HSE06_angstrom": {"start": {"H272": [-0.81, 0.86, 2.68], "H271": [0.32, 0.82, -0.13], "O93": [-0.59, -1.49, 1.26], "Al177": [-0.27, 0.41, -1.67], "O194": [-1.93, -0.01, -1.24], "In26": [1.47, -0.97, 1.54], "Ga28": [-0.09, 2.21, 0.93], "O76": [0.17, 0.93, 2.42], "O222": [0.66, -0.93, -2.12], "O114": [-1.84, 2.32, 0.33], "O94": [1.64, 2.77, 0.31], "O69": [2.36, -1.99, -0.11], "Zn48": [-1.61, -1.13, 2.92], "O80": [2.82, 0.56, 1.1], "O267": [-0.45, 1.95, -2.53], "O197": [2.27, 1.69, -2.14], "Al148": [2.78, 1.47, -0.46], "O67": [-2.21, 0.83, 3.21], "Al152": [1.09, 3.04, -2.67], "Zn49": [2.75, 3.04, 2.0], "O198": [2.13, -2.75, 2.5], "O77": [-0.69, 3.51, 2.23], "Ga20": [1.13, 1.05, 4.09], "O87": [2.21, -0.39, 3.74], "Al158": [-1.94, 2.42, -3.38], "Zn46": [-2.44, 4.18, 0.69], "O209": [4.5, 1.03, -0.61], "Al155": [1.78, 4.69, -0.16], "O121": [-3.61, -1.54, 2.89], "O63": [1.74, 2.81, 3.72], "Ga32": [4.85, 0.22, 1.04], "O120": [3.53, 4.43, -0.56], "Ga34": [-3.97, 0.32, 3.47], "In22": [-2.34, 2.93, 3.55], "O88": [1.68, 4.82, 1.79], "O109": [4.61, 2.97, 1.76], "O136": [-4.38, 4.72, -0.32], "O231": [-4.2, 2.37, 4.31]}, "top, those over 0.1 Å from the start": {"H272": [0.0, 0.0, 0.0], "H271": [0.45, 0.58, -0.31], "O93": [-0.43, -1.28, 1.09], "Al177": [-0.4, 0.37, -2.0], "In26": [1.69, -0.9, 1.54], "Ga28": [-0.16, 2.17, 1.31], "O76": [0.34, 0.78, 2.43], "O222": [0.47, -1.01, -2.33], "O114": [-1.72, 2.24, 0.38], "O94": [1.43, 2.66, 0.4], "O69": [2.35, -2.1, -0.13], "Zn48": [-1.21, -0.63, 2.88], "O80": [2.97, 0.72, 1.04], "Al148": [2.98, 1.85, -0.52], "O67": [-2.31, 0.95, 3.22], "Zn49": [2.69, 2.6, 2.05], "O198": [2.25, -2.73, 2.47], "O77": [-0.76, 3.58, 2.36], "O87": [2.32, -0.39, 3.75], "Al158": [-2.04, 2.46, -3.41], "Zn46": [-2.26, 4.14, 0.83], "O209": [4.63, 1.17, -0.66], "Al155": [1.68, 4.53, -0.06], "Ga32": [5.0, 0.32, 0.98], "O120": [3.38, 3.9, -0.57], "Ga34": [-3.95, 0.21, 3.43], "In22": [-2.4, 2.96, 3.7], "O109": [4.54, 2.96, 1.84], "O136": [-4.59, 4.74, -0.33], "O231": [-4.25, 2.59, 4.5]}, "end, those over 0.1 Å from the start": {"H272": [0.06, 0.07, -0.08], "H271": [0.53, 0.62, -0.37], "O93": [-0.43, -1.29, 1.11], "Al177": [-0.42, 0.36, -2.04], "In26": [1.68, -0.9, 1.54], "Ga28": [-0.16, 2.17, 1.31], "O76": [0.34, 0.78, 2.43], "O222": [0.44, -1.03, -2.36], "O114": [-1.72, 2.24, 0.38], "O94": [1.43, 2.66, 0.4], "O69": [2.35, -2.1, -0.13], "Zn48": [-1.21, -0.64, 2.87], "O80": [2.97, 0.72, 1.04], "O267": [-0.52, 1.98, -2.6], "Al148": [2.99, 1.85, -0.52], "O67": [-2.31, 0.95, 3.22], "Zn49": [2.69, 2.59, 2.05], "O198": [2.26, -2.73, 2.47], "O77": [-0.76, 3.58, 2.36], "O87": [2.32, -0.4, 3.75], "Al158": [-2.05, 2.47, -3.42], "Zn46": [-2.26, 4.14, 0.83], "O209": [4.64, 1.17, -0.66], "Al155": [1.68, 4.53, -0.06], "Ga32": [5.0, 0.32, 0.98], "O120": [3.38, 3.89, -0.57], "Ga34": [-3.95, 0.21, 3.43], "In22": [-2.4, 2.96, 3.7], "O109": [4.54, 2.96, 1.84], "O136": [-4.6, 4.75, -0.33], "O231": [-4.25, 2.58, 4.5]}}, "run_times": ["r²SCAN relaxation in our DFT code (270 atoms): 85 s on 16 vCPUs (AMD EPYC).", "r²SCAN single point with a search for lower states in our DFT code, 3 runs (270 to 271 atoms): 137 to 188 s each on 16 vCPUs (AMD EPYC, Intel Xeon).", "sketches of the reaction's routes from a model of springs: 6 s on 2 vCPUs (AMD EPYC).", "searches for saddles and their ends with a learned potential, and not DFT (271 atoms): 62 s on one shared H100.", "r²SCAN single point in our DFT code, 4 runs (271 atoms): 44 to 110 s each on 16 vCPUs (AMD EPYC, Intel Xeon).", "r²SCAN relaxation of a reaction's end in our DFT code, 8 runs (271 atoms): 96 to 333 s each on 16 vCPUs (AMD EPYC, Intel Xeon).", "r²SCAN elastic band in our DFT code (271 atoms): 1,208 s on 16 vCPUs (Intel Xeon).", "HSE06 relaxation in our DFT code (270 atoms): 25 s on one H200.", "HSE06 single point with a search for lower states in our DFT code (270 atoms): 588 s on 32 vCPUs (AMD EPYC).", "HSE06 relaxation of a reaction's end in our DFT code, 2 runs (271 atoms): 22 s each on one H200.", "HSE06 elastic band in our DFT code (271 atoms): 135 s on one H200.", "HSE06 single point with a search for lower states in our DFT code, 3 runs (271 atoms): 39 to 44 s each on one H200.", "HISS single point with a search for lower states in our DFT code, 3 runs (271 atoms): 50 to 60 s each on one H200.", "HISS single point with a search for lower states in our DFT code (270 atoms): 559 s on 32 vCPUs (AMD EPYC).", "r²SCAN displacements of hydrogen in our DFT code, 2 runs (271 atoms): 335 to 342 s each on 16 vCPUs (AMD EPYC)."]}